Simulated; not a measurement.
{"formula": "Cs2S", "space_group": "P6_3/mmc", "property": "relaxed structure and formation energy", "method": {"name": "r²SCAN+rVV10", "program": "dft", "known_error": "On compounds with a large volume per atom in our tests, it missed measured formation enthalpies by 0.06 eV per atom and volumes by 1.7% on average. Its competing phases and elements may have used one too. Put on one zero, their energies agreed within 0.13 meV per atom in nine of ten, but about one magnetic run in fifty ended in another state."}, "notes": ["A learned potential took the relaxation's first steps, and DFT finished it. No distortion of lower symmetry was looked for, except any that an order of spins or orbitals brings, so the crystal may be unstable against one.", "The hull is built from a list of measured and predicted phases of these elements, in the same method. Most of those were relaxed by a learned potential and then loosely by DFT, which in a few left the potential's cell as it was.", "A label such as Cs1 counts that element's sites, in the structure's order.", "The formation energy is relative to bcc Cs and orthorhombic S₈.", "A real form can lie above another if it is made at high pressure or temperature. DFT can also misrank two forms, as r²SCAN puts rutile above anatase, and hcp Co above bcc.", "The gap in r²SCAN+rVV10 is typically 20 to 30% too narrow, by our tests."], "values": {"formation_energy_eV_per_atom": -1.245, "energy_above_hull_meV_per_atom": 34, "cohesive_energy_eV_per_atom": 2.79, "band_gap_eV": 2.72, "gap_is_direct": false, "least_direct_gap_eV": 2.83, "density_g_per_cm3": 4.47, "volume_Å3_per_atom": 36.86, "magnetic_order": "none", "dimensions_of_bonding": 3, "is_polar": false, "nearest_neighbours_Å": {"Cs–S": 3.34, "Cs–Cs": 3.81}, "neighbours": {"Cs1": "8 Cs (2 at 3.81 and 6 at 3.85 Å) and 6 S at 3.85 Å [CsS₆ octahedron, angles 82 to 98°]", "Cs2": "5 S (3 at 3.34 and 2 at 3.81 Å) and 6 Cs at 3.85 Å [CsS₅ trigonal bipyramid]", "S": "11 Cs (3 at 3.34, 2 at 3.81 and 6 at 3.85 Å)"}, "lowest_mixture_of_other_formulas": [{"formula": "Cs5S3", "space_group": "I4/m", "share_of_atoms": 0.762, "formation_energy_eV_per_atom": -1.237, "structure_is_by_analogy": true}, {"formula": "Cs4S", "space_group": "Cmmm", "share_of_atoms": 0.238, "formation_energy_eV_per_atom": -0.7, "structure_is_from": "Alexandria"}], "energy_above_that_mixture_meV_per_atom": -136}, "measured": ["Measured on Cs2S (Pnma): cohesive energy 191 kcal/mol (298 K).", "Measured on Cs2S (Pnma): density 4.15 g/cm³ (pycnometric).", "Measured on Cs2S (Pnma): density 4.19 g/cm³ (direct density measurement).", "Measured on Cs2S (Pnma): formation enthalpy -339.5 kJ/mol (298 K).", "Measured on Cs2S (Pnma): formation enthalpy -360 kJ/mol, or -1.24 eV/atom (298 K).", "Measured on Cs2S (Pnma): formation enthalpy -339 kJ/mol (298 K).", "Measured on Cs2S (Pnma): volume 39.93 Å³/atom (diffraction)."], "structure": {"cell": {"a": 5.787, "c": 7.624}, "sites": [["Cs", "2a", 0, 0, 0], ["Cs", "2c", "1/3", "2/3", 0.25], ["S", "2d", "1/3", "2/3", 0.75]], "relaxed_in": "r²SCAN+rVV10", "before_relaxation": {"source": "a calculated one from the Materials Project", "space_group": "P6_3/mmc", "cell": {"a": 5.847, "c": 8.223}, "sites": [["Cs", "2a", 0, 0, 0], ["Cs", "2c", "1/3", "2/3", 0.25], ["S", "2d", "1/3", "2/3", 0.75]]}}, "notes_on_the_results": {"notes": ["The crystal lies 34 meV per atom above another structure of this formula, a measured one (COD 1525329) in space group Pnma. That structure has a formation energy of −1.279 eV per atom and 39.0 Å³ per atom, and is listed with 12 atoms in its primitive cell. On its own mesh of k-points, that structure's gap is 2.8 eV in r²SCAN+rVV10.", "The relaxed crystal is itself among the listed phases, one from the Materials Project, and the Materials Project or the COD lists a sample in its space group.", "No moments survive from a start with parallel spins.", "The band gap is indirect, from K to Γ. The least direct gap lies at Γ."]}, "run_times": {"relaxation_and_ground_state": ["r²SCAN+rVV10 single point (6 atoms, 48 k-points, spin-polarised): 9 s on 4 vCPUs (AMD EPYC).", "r²SCAN+rVV10 relaxation, 2 runs (6 atoms): 11 s (48 k-points, 6 steps) and 13 s (245 k-points, 4 steps) on 4 vCPUs (AMD EPYC).", "r²SCAN+rVV10 single point with band energies, 2 runs (6 atoms, 48 k-points): 6 s (bands at 6 k-points) and 9 s (bands at 53 k-points) on 4 vCPUs (AMD EPYC).", "Together these used 3.2 vCPU-minutes."]}}